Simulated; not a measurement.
{"formula": "Ba2ZnTeO6", "space_group": "R-3m", "property": "refractive index and optical absorption", "method": {"name": "r²SCAN by independent particles, moved to HSE06's gap, without excitons, local fields, phonons or spin–orbit coupling", "program": "dft", "known_error": "In our tests on 54 crystals with direct gaps over 1.2 eV, it missed the refractive index measured below the gap by 3% on average, while Abbe numbers were about a quarter too high, and absorption near the edge was often only half the measured."}, "notes": ["If p, d or f levels of Te form a band edge, spin–orbit coupling mixes them, which can brighten a weak or forbidden transition, though not one that parity forbids, and can shrink the spread between polarisations.", "The onsets share the error of HSE06's gap. In our tests on 31 oxides and halides of Zn, Cd, Ga, In, Ge, Sn or Sb, HSE06's gap was nearly always narrower than the measured one, by 0.55 eV on average.", "The remaining notes are on the crystal's structure and ground state.", "The gap in r²SCAN is typically 20 to 30% too narrow, by our tests."], "structure": {"cell": {"a": 5.835, "c": 28.715}, "sites": [["Ba", "6c", 0, 0, 0.1276], ["Ba", "6c", 0, 0, 0.2812], ["Zn", "6c", 0, 0, 0.4032], ["Te", "3a", 0, 0, 0], ["Te", "3b", 0, 0, 0.5], ["O", "18h", 0.1531, 0.8469, 0.4598], ["O", "18h", 0.1553, 0.8447, 0.0391]], "relaxed_in": "r²SCAN", "starting_structure": "a calculated one from the Materials Cloud three-dimensional crystals database, as copied in the data set Massive Atomic Diversity"}, "values": {"refractive_index_at_long_wavelengths": 1.94, "electronic_permittivity": 3.75, "refractive_index_at_589_nm": 1.97, "birefringence_at_long_wavelengths": 0.005, "birefringence_at_589_nm": 0.005, "abbe_number": 39, "onset_of_direct_absorption_at_1_per_μm_eV": 4.54, "onset_above_band_gap_eV": 0.69, "onset_of_direct_absorption_at_10_per_μm_eV": 4.97, "direct_absorption_at_589_nm_per_μm": 0, "efficiency_of_an_ideal_solar_cell_0.5_μm_thick_by_direct_absorption_percent": 0.0}, "ground_state": {"method": "r²SCAN", "program": "dft", "energy_above_hull_meV_per_atom": 0, "magnetic_order": "none"}, "notes_on_the_results": {"notes": ["Every transition is moved up by 1.07 eV, which makes the least direct gap 3.90 eV, as in HSE06. The band gap in HSE06 is 3.84 eV, and without phonons nothing is absorbed between the two.", "The transition across r²SCAN's least direct gap, at Γ, is forbidden or nearly so: its Kane energy 2|p|²/m is under 0.01 eV. The first transition at that point whose mean Kane energy is 1 eV or more lies 0.69 eV higher.", "Direct absorption that is under 1 per μm, but can still matter in a thick piece, begins at the least direct gap of 3.90 eV.", "Some polarisation reaches 1 per μm at 4.50 eV, and at 4.59 eV all of them do, a spread of 0.08 eV. By axis, it is first reached at 4.50 eV across c and 4.59 eV along c.", "Up to 11 eV, the mean ε₂, smoothed, has peaks of 1.9 at 6.7 eV and 5.3 at 10.4 eV."]}, "run_times": {"this_property": ["HSE06 single point (20 atoms, 32 k-points): 17 s on 16 vCPUs (AMD EPYC).", "r²SCAN single point with independent-particle optics, 2 runs (20 atoms, 64 k-points): 18 s (1 k-point for the optics, 52 empty bands) and 8.4 min (81 empty bands) on 4 vCPUs (AMD EPYC).", "Together these used 39 vCPU-minutes."]}}